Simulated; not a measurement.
{"formula": "LaZn2", "space_group": "P6/mmm", "property": "relaxed structure and formation energy", "method": {"name": "r²SCAN", "program": "dft", "known_error": "On alloys and other crystals with few anions or none in our tests, it missed measured formation enthalpies by 0.05 eV per atom and volumes by 1.5% on average. Its competing phases and elements may have used any of our builds. Put on one zero, their energies agreed within 0.13 meV per atom in nine of ten, but about one magnetic run in fifty ended in another state."}, "notes": ["The hull is built from a list of measured and predicted phases of these elements, in the same method. Most of those were relaxed by a learned potential and then loosely by DFT, which in a few left the potential's cell as it was.", "The states at the Fermi level are averaged over about 0.1 eV.", "The formation energy is relative to double hcp La and hcp Zn."], "caution": "Some of these results are doubtful; see the notes after them.", "structure": {"cell": {"a": 4.591, "c": 3.757}, "sites": [["La", "1a", 0, 0, 0], ["Zn", "2d", "1/3", "2/3", 0.5]], "relaxed_in": "r²SCAN", "before_relaxation": {"source": "a calculated one from the Alexandria database", "space_group": "P6/mmm", "cell": {"a": 4.664, "c": 3.647}, "sites": [["La", "1a", 0, 0, 0], ["Zn", "2d", "1/3", "2/3", 0.5]]}}, "values": {"formation_energy_eV_per_atom": -0.373, "energy_above_hull_meV_per_atom": 28, "cohesive_energy_eV_per_atom": 2.66, "band_gap_eV": 0.0, "states_at_fermi_level_per_eV_per_atom": 0.92, "unenhanced_sommerfeld_coefficient_mJ_per_K2_per_mol_of_atoms": 2.16, "density_g_per_cm3": 6.53, "volume_Å3_per_atom": 22.86, "magnetic_order": "ferromagnetic", "kind_of_order_is_decided_in_this_method": true, "net_moment_μB_per_formula_unit": 0.41, "dimensions_of_bonding": 3, "is_polar": false, "nearest_neighbours_Å": {"Zn–Zn": 2.65, "La–Zn": 3.25}, "neighbours": {"La": "12 Zn at 3.25 Å and 2 La at 3.76 Å", "Zn": "3 Zn at 2.65 Å and 6 La at 3.25 Å"}, "lowest_mixture_of_other_formulas": [{"formula": "LaZn4", "space_group": "Cmcm", "share_of_atoms": 0.556, "formation_energy_eV_per_atom": -0.372, "structure_is_from": "the Materials Project"}, {"formula": "LaZn", "space_group": "Pm-3m", "share_of_atoms": 0.444, "formation_energy_eV_per_atom": -0.329, "structure_is_from": "the Materials Project"}], "energy_above_that_mixture_meV_per_atom": -20}, "measured": ["Measured on LaZn2 (Imma): formation enthalpy -101 kJ/mol, or -0.349 eV per atom (give or take 0.061, at 298 K, by solution calorimetry in tin).", "Measured on LaZn2 (Imma): formation enthalpy -0.3493 eV/atom (powder, 298 K, solution calorimetry in liquid tin).", "Measured on LaZn2 (Imma): formation enthalpy -101.1 kJ/mol (powder, 298 K, solution calorimetry in liquid tin).", "Measured on LaZn2 (Imma): volume 23.00 Å³/atom (diffraction)."], "notes_on_the_results": {"notes": ["DFT reaches this structure both by itself and after a learned potential has taken the relaxation's first steps. No distortion of lower symmetry was looked for, except any that an order of spins or orbitals brings, so the crystal may be unstable against one.", "The crystal lies 28 meV per atom above another structure of this formula, one from the Materials Project in space group Imma. That structure has a formation energy of −0.400 eV per atom and 22.2 Å³ per atom, and is listed with 6 atoms in its primitive cell. On its own mesh of k-points, that structure's gap is zero in r²SCAN. The Materials Project or the COD lists a sample in that space group.", "The relaxed crystal is itself among the listed phases, one built by analogy with a form of LaHg₂.", "DFT often gives a metal weak moments that the real one lacks, so this one's may not be real."]}, "run_times": {"relaxation_and_ground_state": ["The learned potential PET-MAD, first guess at the structure, which DFT may not use (3 atoms): 10 s on 4 vCPUs (AMD EPYC).", "r²SCAN single point, 10 runs: from 4 s (3 atoms, 576 k-points, light settings) to 14 s (6 atoms, 288 k-points, spin-polarised, light settings) on 4 vCPUs, summing to 78 s.", "r²SCAN relaxation, 3 runs (3 atoms, spin-polarised): from 11 s (288 k-points, 4 steps) to 34 s (810 k-points, 8 steps) on 4 vCPUs (AMD EPYC), summing to 70 s.", "r²SCAN relaxation, 2 runs (3 atoms, 4,050 k-points): 10 s (7 steps) and 14 s (spin-polarised, 5 steps) on 16 vCPUs (AMD EPYC).", "r²SCAN single point with band energies (3 atoms, 4,050 k-points, bands at 248 k-points, spin-polarised): 24 s on 4 vCPUs (AMD EPYC).", "Together these used 19 vCPU-minutes."]}}